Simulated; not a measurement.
{"formula": "BaYCuFeO5", "space_group": "P4mm", "property": "effective masses", "method": {"name": "r²SCAN+U without spin–orbit coupling or phonons, as the bare bands' conductivity masses, averaged over each edge's carriers at 300 K", "program": "The DFT code and BoltzTraP2 26.3.1", "known_error": "We have no test on magnets, whose masses depend strongly on the functional and the U."}, "notes": ["A carrier's mass is the harmonic mean over directions.", "The distance to the next band is the least at one k-point, among the states within 0.1 eV of the edge.", "The moments are held in their order, which a real crystal may have lost at 300 K. Another order, even of nearly the same energy, can halve or double a heavy mass.", "Values are capped at 50 mₑ. A heavier mass is only rough, and the interpolation's noise can make it far too light.", "These masses can depend strongly on the U, and with the same U two codes differed by a quarter in one of our tests. Real carriers in such a crystal may hop as small polarons, which are left out.", "The remaining notes are on the crystal's structure and ground state.", "r²SCAN+U can choose the wrong magnetic order, or give one to a crystal that really has none."], "caution": "Some of these results are doubtful; see the notes after them.", "values": {"electron_mass_mₑ": 0.98, "electron_masses_by_direction_mₑ": {"in the ab plane": 0.65, "along c": "over 50"}, "electron_density_of_states_mass_mₑ": 2.3, "effective_density_of_conduction_states_at_300_K_per_cm3": 8.7e+19, "distance_to_the_next_conduction_band_of_its_spin_eV": 1.74, "hole_mass_mₑ": 0.59, "hole_masses_by_direction_mₑ": {"in the ab plane": 0.39, "along c": "over 50"}, "hole_density_of_states_mass_mₑ": 2.6, "effective_density_of_valence_states_at_300_K_per_cm3": 1.1e+20, "distance_to_the_next_valence_band_of_its_spin_eV": 0.72}, "structure": {"cell": {"a": 3.859, "c": 7.781}, "sites": [["Ba", "1a", 0, 0, 0], ["Y", "1a", 0, 0, 0.4673], ["Cu", "1b", 0.5, 0.5, 0.2576], ["Fe", "1b", 0.5, 0.5, 0.711], ["O", "1b", 0.5, 0.5, 0.9489], ["O", "2c", 0.5, 0, 0.2803], ["O", "2c", 0.5, 0, 0.6439]], "relaxed_in": "r²SCAN+U (U = 2.5 eV on Fe)", "starting_structure": "a calculated one from the Materials Project"}, "ground_state": {"method": "r²SCAN+U", "program": "dft", "energy_above_hull_meV_per_atom": 0, "magnetic_order": "antiferromagnetic"}, "notes_on_the_results": {"notes": ["Electrons: 0.65 mₑ in the ab plane and 720 along c, with a harmonic mean of 0.98. Their density-of-states mass, with all bands and valleys, is 2.30 mₑ. At the edge's own wavevector, the next band of its spin lies 1.86 eV higher. Among the states within 0.1 eV of the edge, that vertical distance falls to about 1.74 eV.", "Holes: 0.39 mₑ in the ab plane and 1400 along c, with a harmonic mean of 0.59. Their density-of-states mass, with all bands and valleys, is 2.63 mₑ. At the edge's own wavevector, the next band of its spin lies 0.82 eV lower. Among the states within 0.1 eV of the edge, that vertical distance falls to about 0.72 eV.", "The gap of these bands, 0.45 eV, is well under HSE06's, 2.72, but HSE06 can overstate the gaps of such compounds, so either may be the nearer.", "The real crystal may be a metal, without these band edges.", "The magnetic cell is twice as large as the crystal's primitive cell. That folds the bands, so the next band can be the same one, brought from another wavevector.", "The remaining notes are on the crystal's structure and ground state.", "The crystal has moments on Cu, which has no U, and in our tests on such compounds the gap in r²SCAN+U was typically a third of HSE06's."]}, "run_times": {"this_property": ["r²SCAN+U single point with band energies, 7 runs (18 atoms, 200 k-points, spin-polarised): from 29 s (bands at 1 k-point) to 2.2 min (bands at 256 k-points) on 16 vCPUs, summing to 9.1 min.", "BoltzTraP2, band interpolation and Boltzmann transport (18 atoms, 4 bands, 655 irreducible k-points): 11 s on 4 vCPUs (Intel Xeon).", "Together these used 2.4 vCPU-hours."]}}